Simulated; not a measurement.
{"formula": "PdAsS", "space_group": "P2_13", "property": "Raman spectrum", "method": {"name": "harmonic modes at Γ, from force constants by perturbation theory in r²SCAN", "program": "The DFT code, with our own scripts for the modes and their symmetries", "known_error": "In our tests on 8 metals, half of 23 measured Raman lines were met within 2.1%, but three were 13 to 15% off."}, "notes": ["Only a few kinds of bond are examined in naming a mode's motion, so it may also stretch others.", "The lines' areas aren't calculated.", "The k-points can move a metal's low modes far: in our tests a denser mesh raised one by half in one metal, and made a large imaginary one real in another."], "caution": "Some of these results are doubtful; see the notes after them.", "structure": {"cell": {"a": 5.992}, "sites": [["Pd", "4a", 0.249, 0.249, 0.249], ["As", "4a", 0.6382, 0.6382, 0.6382], ["S", "4a", 0.8563, 0.8563, 0.8563]], "relaxed_in": "r²SCAN", "starting_structure": "a measured one from the Crystallography Open Database"}, "values": {"lines_allowed_by_symmetry": 14, "strongest_line_cm-1": null, "strongest_line_percent_of_area": null, "strongest_line_efficiency_1e-9_per_cm_per_sr": null, "total_efficiency_1e-9_per_cm_per_sr": null, "lines": [{"frequency_cm-1": 104, "symmetry": "T", "kinetic_energy_and_motion": "Pd 55%, As 32%"}, {"frequency_cm-1": 106, "symmetry": "A", "kinetic_energy_and_motion": "Pd 49%, As 40%"}, {"frequency_cm-1": 110, "symmetry": "E", "kinetic_energy_and_motion": "Pd 67%, As 29%"}, {"frequency_cm-1": 145, "symmetry": "T", "kinetic_energy_and_motion": "Pd 79%, As 18%"}, {"frequency_cm-1": 174, "symmetry": "T", "kinetic_energy_and_motion": "As 46%, Pd 44%"}, {"frequency_cm-1": 179, "symmetry": "A", "kinetic_energy_and_motion": "Pd 51%, As 41%"}, {"frequency_cm-1": 200, "symmetry": "E", "kinetic_energy_and_motion": "As 69%, Pd 22%"}, {"frequency_cm-1": 205, "symmetry": "T", "kinetic_energy_and_motion": "As 65%, Pd 22%"}, {"frequency_cm-1": 220, "symmetry": "T", "kinetic_energy_and_motion": "As 54%, Pd 39%"}, {"frequency_cm-1": 237, "symmetry": "E", "kinetic_energy_and_motion": "S 87%"}, {"frequency_cm-1": 240, "symmetry": "T", "kinetic_energy_and_motion": "S 73%, As 17%"}, {"frequency_cm-1": 269, "symmetry": "T", "kinetic_energy_and_motion": "S 89%"}, {"frequency_cm-1": 323, "symmetry": "A", "kinetic_energy_and_motion": "S 81%, As 19%; stretches As–S"}, {"frequency_cm-1": 333, "symmetry": "T", "kinetic_energy_and_motion": "S 77%, As 23%; stretches As–S"}], "optical_modes_by_where_symmetry_allows_them": {"Raman": "3A + 3E", "Raman and infrared": "8T"}}, "ground_state": {"method": "r²SCAN", "program": "dft", "energy_above_hull_meV_per_atom": 0, "magnetic_order": "none"}, "notes_on_the_results": {"notes": ["In r²SCAN the crystal has no gap, so any laser would be in resonance.", "A separate calculation of its harmonic spectrum, by frozen waves, found no imaginary mode at its own wavevectors."]}, "run_times": {"this_property": ["r²SCAN DFPT Γ-point phonons with their ground state (12 atoms, 432 k-points): 10 min on 16 vCPUs (AMD EPYC)."]}}